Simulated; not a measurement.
{"formula": "LiSn2As2", "space_group": "R-3m", "property": "sound speeds, the Debye temperature, and rough estimates of the thermal conductivity", "method": {"name": "Christoffel's equation for sound, starting from the crystal as relaxed in BLYP", "program": "dft", "in_general": "The elastic constants, from strained cells in the ground state's own method, give the speeds and the Debye temperature. Cahill's model gives the conductivity of a glass, and Slack's formula a rough one for the crystal, with no scattering calculated and the anharmonicity guessed from Poisson's ratio. In our test on 51 measured crystals, with r²SCAN's elastic constants, Slack's was typically off by a factor of 2.6, either way. The ground state's own program gives the stresses. Our own scripts fit the elastic constants to them, and apply the published formulas.", "caveats": ["The real crystal has Sn in place of some of this Li. This is the ideal LiSn₂As₂."]}, "caution": "Some of these results are doubtful; see the notes after them.", "structure": {"cell": {"a": 4.145, "c": 26.995}, "sites": [["Li", "3a", 0, 0, 0], ["Sn", "6c", 0, 0, 0.218], ["As", "6c", 0, 0, 0.3968]], "relaxed_in": "BLYP", "starting_structure": "a calculated one, made by putting other elements into a structure from the Materials Project or the Crystallography Open Database and relaxing it with the learned potential PET-OMat"}, "values": {"longitudinal_sound_speed_of_a_polycrystal_in_km/s": null, "shear_sound_speed_of_a_polycrystal_in_km/s": null, "Debye_mean_of_the_sound_speeds_in_km/s": null, "highest_sound_speed_in_any_direction_in_km/s": null, "lowest_sound_speed_in_any_direction_in_km/s": null, "acoustic_impedance_of_a_polycrystal_in_MRayl": null, "Debye_temperature_from_the_elastic_constants_in_K": null, "least_lattice_thermal_conductivity_at_300_K_by_Cahill's_model_in_W/(m_K)": null, "lattice_thermal_conductivity_at_300_K_by_Slack's_formula_in_W/(m_K)": null}, "notes_on_the_results": {"notes": ["Sound, from the elastic constants by the DFT code's BLYP: there are no speeds to give.", "Elastic constants in GPa (atoms relaxed under strains of about 2%, x along a and y in the plane of a and b): C₁₁ = 69.0, C₁₂ = 22.0, C₁₃ = 9.2, C₃₃ = 29.8, C₄₄ = −1.6, C₁₄ = 6.2.", "The crystal is mechanically unstable, and has no moduli: a strain in the proportions ε₁ = −0.1, ε₂ = 0.1, ε₄ = 1 lowers its energy.", "A strain moves atoms by up to 0.14 Å, so a constant may depend on the strain's size."]}, "run_times": {"this_calculation": ["BLYP relaxation in a fixed cell for the elastic constants, 5 runs (5 atoms, 16×16×16 k-mesh): from 24 s (3 steps) to 2.7 min (7 steps) on 16 vCPUs, summing to 6.5 min.", "BLYP single point for the elastic constants (5 atoms, 16×16×16 k-mesh): 19 s on 4 vCPUs (AMD EPYC).", "Together these used 1.8 vCPU-hours."]}}